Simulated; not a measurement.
{"formula": "MnSi4P4", "space_group": "P1", "property": "surface energy and work function", "of": {"face": "(0 1 0)", "terminations": ["Si, with P at 0.23 Å beneath it as cut", "P, with Si at 0.34 Å beneath it as cut"]}, "method": {"name": "r²SCAN on a slab", "program": "dft", "known_error": "In our r²SCAN tests on four faces of Fe and Ni, work functions were 0.25 to 1.0 eV too low, and Fe's mean surface energy matched measurement; other magnets' are untested."}, "notes": ["The slab was started in the crystal's magnetic order, and no other was tried at the face.", "The surface stress is rough: in our test on one face of a metal, it went from 0.8 to 1.9 N/m with the mesh and the thickness.", "The moments are sizes, for each element's outermost atoms, however deep those lie. Each is within a sphere whose radius is about 0.4 of its atom's shortest bond, so a change in that bond at the face changes the value by that alone.", "The cut breaks 14.3 Si–P (2.26 to 2.32 Å) bonds per nm², for the two new faces together.", "The slab's two sides differ, so its energy and stress are their means, and any pair of numbers is in the order of the terminations.", "The slab is bare and stoichiometric. A learned potential (PET-OMat) chose its cut and starting positions, from which r²SCAN relaxed it, with its middle held. A reconstruction may have been missed, and no other thickness was tried.", "The remaining notes are on the crystal's structure and ground state.", "r²SCAN can give a metal moments that are too large, or that the real one lacks, and can choose the wrong order."], "caution": "Some of these results are doubtful; see the notes after them.", "values": {"mean_surface_energy_J_per_m2": 1.37, "work_function_eV": [4.68, 4.88], "mean_tensile_surface_stress_averaged_over_directions_N_per_m": 2.7, "outer_atoms_move_out_from_slab_middle_A": [{"Si": -0.37}, {"P": 0.02}], "moment_within_spheres_of_topmost_atoms_μB": [{"Mn": 1.92}, {"Mn": 1.33}], "their_moment_within_spheres_in_the_crystal_μB": [{"Mn": 1.34}, {"Mn": 1.34}]}, "structure": {"cell": {"a": 4.923, "b": 5.604, "c": 6.11, "alpha": 85.63, "beta": 68.17, "gamma": 70.49}, "sites": [["Mn", "1a", 0, 0, 0], ["Si", "1a", 0.2377, 0.3352, 0.4303], ["Si", "1a", 0.3497, 0.593, 0.8815], ["Si", "1a", 0.6796, 0.7691, 0.2158], ["Si", "1a", 0.8438, 0.966, 0.6919], ["P", "1a", 0.1593, 0.0081, 0.3102], ["P", "1a", 0.3332, 0.2175, 0.7633], ["P", "1a", 0.6282, 0.3987, 0.1169], ["P", "1a", 0.7643, 0.6363, 0.561]], "relaxed_in": "r²SCAN", "starting_structure": "a calculated one from the Alexandria database", "slab": {"atoms": 18, "thickness_A": 10.5, "surface_cell": {"a": 4.92, "b": 6.11, "gamma": 111.8}}}, "ground_state": {"method": "r²SCAN", "program": "dft", "energy_above_hull_meV_per_atom": 33, "magnetic_order": "ferromagnetic"}, "notes_on_the_results": {"notes": ["Relaxing forms new P–P bonds of 2.44 Å.", "It moves Si atoms by up to 1.0 Å, so the values are of a face that has rearranged, and may no longer end as it was cut."]}, "run_times": {"this_property": ["The learned potential PET-OMat, first guess at the structure, which DFT may not use (9 atoms): 10 s on 4 vCPUs (Intel Xeon).", "The learned potential PET-OMat, screening and relaxations of candidate slabs, 3 runs (at most 96 atoms): from 59 s (1 face) to 5.0 min (16 faces) on 16 vCPUs, summing to 7.0 min.", "r²SCAN relaxation in a fixed cell, 3 runs (spin-polarised, cell with vacuum): from 48 s (18 atoms, 56 k-points, 7 steps) to 2.3 min (18 atoms, 48 k-points, 15 steps) on 16 vCPUs, summing to 4.8 min.", "r²SCAN single point, 6 runs (spin-polarised): from 34 s (18 atoms, 99 k-points, cell with vacuum) to 3.0 min (36 atoms, 63 k-points, cell with vacuum) on 16 vCPUs (AMD EPYC), summing to 7.8 min.", "Together these used 5.2 vCPU-hours.", "These runs were for 3 cuts of its faces together."]}}